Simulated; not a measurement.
{"formula": "C15H21NO2", "space_group": "P-1", "property": "orbital make-up of the electronic states", "method": {"name": "r²SCAN+rVV10, with Löwdin's projections of the states", "program": "our DFT code", "known_error": "In our tests on 61 crystals, our DFT code and VASP agreed within 0.05 eV on a centre and 1 point on a share nine times in ten, but another choice of orbitals often changes a share by 10 to 60% of itself, and typically moves a centre by 0.1 eV, or by 0.3 for an early metal's d and 0.7 for a metal's p."}, "notes": ["Our DFT code projects the states on free atoms' orbitals, made orthogonal by Löwdin's method, and our own script averages over energy, so counts and shares are approximate.", "A shell's centre is the mean energy of the middle 80% of its filled states, over all its element's atoms, and its marks are the means around their 10% and 90% points. Its count includes its share of the bonds, so a formally empty shell has one too.", "Energies are from the valence-band top, and states are counted down to −12 eV. A shell may have gaps between its marks, so its centre is a mean and needn't be a level. Weight in a distant band can pull a mark far out, and the centre too.", "The shares of the highest filled and the lowest empty state are means over any states that are degenerate with them. Those within 0.3 eV can differ, since a flatter band nearby can outweigh that state.", "The rest of the states lies in shells that aren't named, such as most elements' outer s, or in no orbital, as between the atoms.", "The remaining notes are on the crystal's structure and ground state.", "In a crystal of molecules, the gap in r²SCAN+rVV10 was typically 35 to 45% narrower than by G₀W₀ in our tests."], "caution": "Some of these results are doubtful; see the notes after them.", "values": {"filled_shells": {"C 2p": {"electrons_per_atom": 2.9, "centre_eV": -4.07, "lower_mark_eV": -8.8, "upper_mark_eV": -0.9}, "H 1s": {"electrons_per_atom": 0.7, "centre_eV": -5.09, "lower_mark_eV": -11.1, "upper_mark_eV": -2.1}, "O 2p": {"electrons_per_atom": 4.7, "centre_eV": -2.8, "lower_mark_eV": -7.3, "upper_mark_eV": -0.1}, "N 2p": {"electrons_per_atom": 3.9, "centre_eV": -5.12, "lower_mark_eV": -10.7, "upper_mark_eV": -0.3}}, "shares_within_0.3_eV_of_the_valence_band_top_percent": {"C 2p": 50, "O 2p": 37, "N 2p": 10, "H 1s": 2, "the rest": 2}, "shares_within_0.3_eV_of_the_conduction_band_bottom_percent": {"C 2p": 87, "H 1s": 2, "O 2p": 2, "N 2p": 1, "the rest": 8}, "shares_of_the_highest_filled_state_percent": {"C 2p": 47, "O 2p": 41, "N 2p": 9, "H 1s": 1, "the rest": 1}, "shares_of_the_lowest_empty_state_percent": {"C 2p": 84, "H 1s": 3, "N 2p": 2, "O 2p": 2, "the rest": 9}}, "structure": {"cell": {"a": 6.003, "b": 10.917, "c": 11.116, "alpha": 118.12, "beta": 101.68, "gamma": 90.8}, "sites": [["C", "2i", 0.0131, 0.1266, 0.2924], ["C", "2i", 0.0507, 0.7266, 0.6819], ["C", "2i", 0.0657, 0.1323, 0.4363], ["C", "2i", 0.0389, 0.3545, 0.0305], ["C", "2i", 0.0945, 0.7102, 0.8133], ["C", "2i", 0.083, 0.338, 0.1494], ["C", "2i", 0.1814, 0.3059, 0.6942], ["C", "2i", 0.1823, 0.6775, 0.053], ["C", "2i", 0.1892, 0.9867, 0.8032], ["C", "2i", 0.2164, 0.0896, 0.2239], ["C", "2i", 0.2507, 0.2501, 0.5534], ["C", "2i", 0.2789, 0.3761, 0.5313], ["C", "2i", 0.3157, 0.7433, 0.8985], ["C", "2i", 0.3592, 0.7269, 0.0174], ["C", "2i", 0.4851, 0.1974, 0.5674], ["H", "2i", -0.0227, 0.6465, 0.3084], ["H", "2i", 0.0944, 0.8568, 0.5295], ["H", "2i", 0.1166, 0.0314, 0.4226], ["H", "2i", 0.1527, 0.219, 0.7146], ["H", "2i", 0.134, 0.0888, 0.8261], ["H", "2i", 0.1714, 0.466, 0.4141], ["H", "2i", 0.2165, 0.6637, 0.1451], ["H", "2i", 0.178, 0.3938, 0.0042], ["H", "2i", 0.1682, 0.0733, 0.1167], ["H", "2i", 0.2476, 0.9879, 0.9035], ["H", "2i", 0.2565, 0.3652, 0.2136], ["H", "2i", 0.3152, 0.3848, 0.78], ["H", "2i", 0.2668, -0.0087, 0.2173], ["H", "2i", 0.3172, 0.6264, 0.6287], ["H", "2i", 0.3339, 0.9728, 0.7546], ["H", "2i", 0.3655, 0.1693, 0.2811], ["H", "2i", 0.4549, 0.7808, 0.8708], ["H", "2i", 0.3826, 0.7153, 0.3594], ["H", "2i", 0.4787, 0.1227, 0.6066], ["H", "2i", 0.4672, 0.8542, 0.5331], ["H", "2i", 0.532, 0.7531, 0.0824], ["O", "2i", 0.2464, 0.7066, 0.6258], ["O", "2i", 0.4234, 0.4784, 0.6176], ["N", "2i", 0.143, 0.3777, 0.4204]], "relaxed_in": "r²SCAN+rVV10", "starting_structure": "a measured one from the Crystallography Open Database"}, "ground_state": {"method": "r²SCAN+rVV10", "program": "our DFT code", "energy_above_hull_meV_per_atom": 106, "magnetic_order": "none"}, "notes_on_the_results": {"notes": ["What a shell has below the lowest energy that is counted, as in the 2s bands of N, O and F, is left out, so its count can be short. That limit may run through a band here, so the marks and centres of H 1s and N 2p may depend on it.", "The remaining notes are on the crystal's structure and ground state.", "Its volume ends 8% smaller than in the measured structure from which it began. The calculation leaves out thermal and zero-point expansion."]}, "run_times": {"this_property": ["Our DFT code, r²SCAN+rVV10 single point with density of states (78 atoms, 45 k-points, 360-point k-mesh for the density of states): 2.5 min on 16 vCPUs (AMD EPYC)."]}}